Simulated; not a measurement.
{"formula": "BiCu2Se3", "space_group": "Cc", "property": "electric field gradients and quadrupole couplings", "method": {"name": "r²SCAN+rVV10", "program": "dft", "known_error": "In our tests on 74 crystals, 83 quadrupole couplings of various elements lay typically 10% from the measured ones, and within 25% four times in five, though small ones can be far off."}, "notes": ["The gradients are for atoms at rest. Vzz is the tensor's principal value of largest size. A coupling is the size of eQVzz/h, for the isotope's tabulated quadrupole moment Q (Stone, IAEA, INDC(NDS)-0833, 2021, and for Bi arXiv:2503.19488). A site's number counts its element's sites in the structure's order. The gradients are calculated with harder PAW data than usual, which can change the gradients at elements other than Bi by about a tenth.", "Spin–orbit coupling is left out, which can move the gradients at and beside Bi. In our tests it moved some heavy elements' by next to nothing, and Bi's in Bi₂Se₃ by over half."], "caution": "Some of these results are doubtful; see the notes after them.", "values": {"sites": {"Bi": {"Vzz_1e21_V_per_m2": -13.5, "asymmetry": 0.49, "Vzz_axis": "at 39° to its shortest bond (to Se)", "isotope": "209Bi", "quadrupole_coupling_size_MHz": 138, "highest_NQR_line_MHz": 22.6}, "Cu1": {"Vzz_1e21_V_per_m2": -1.94, "asymmetry": 0.28, "isotope": "63Cu", "quadrupole_coupling_size_MHz": 10.3, "highest_NQR_line_MHz": 5.23}, "Cu2": {"Vzz_1e21_V_per_m2": -1.48, "asymmetry": 0.96, "isotope": "63Cu", "quadrupole_coupling_size_MHz": 7.86, "highest_NQR_line_MHz": 4.49}, "Se1": {"Vzz_1e21_V_per_m2": 6.49, "asymmetry": 0.45}, "Se2": {"Vzz_1e21_V_per_m2": 19.5, "asymmetry": 0.53}, "Se3": {"Vzz_1e21_V_per_m2": 17.5, "asymmetry": 0.34}}}, "structure": {"cell": {"a": 6.571, "b": 13.74, "c": 6.523, "beta": 106.7}, "sites": [["Bi", "4a", 0, 0.0976, 0], ["Cu", "4a", 0.0209, 0.4274, 0.9585], ["Cu", "4a", 0.026, 0.2648, 0.4609], ["Se", "4a", 0.3898, 0.2155, 0.5857], ["Se", "4a", 0.3935, 0.3849, 0.0667], ["Se", "4a", 0.4342, 0.081, 0.0804]], "relaxed_in": "r²SCAN+rVV10", "starting_structure": "a calculated one from the Alexandria database"}, "ground_state": {"method": "r²SCAN+rVV10", "program": "dft", "energy_above_hull_meV_per_atom": 76, "magnetic_order": "none"}, "notes_on_the_results": {"notes": ["By Löwdin's projections, Bi's p orbital along the axis of Vzz holds 0.86 electrons, and the two across it 0.79 each on average. These counts move charge from anions to cations, so they compare only between sites with like neighbours, and to about 0.03 electron. In our tests an imbalance of under 0.2 electron followed the gradient poorly.", "At Cu1, Cu2, Se1, Se2 and Se3, a coarser mesh of k-points may change the gradient by up to a quarter, or by 0.04 × 10²¹ V/m² where it is small.", "Where the asymmetry is near 1, Vzz's sign and axis say little."]}, "run_times": {"this_property": ["r²SCAN+rVV10 single point with electric field gradients, 2 runs (12 atoms, 800 eV cutoff): 1.9 min (720 k-points) and 2.7 min (320 k-points) on 16 vCPUs.", "r²SCAN+rVV10 single point (12 atoms, 320 k-points): 86 s on 16 vCPUs (Intel Xeon).", "Together these used 97 vCPU-minutes."]}}